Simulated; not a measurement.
{"formula": "Fe(IO3)3", "space_group": "P6_3", "property": "phonon spectrum", "method": {"name": "harmonic phonons by finite displacements in r²SCAN", "program": "The DFT code for the forces and phonopy 4.13 for the interpolation, with our own scripts for the force constants and sums", "known_error": "In our tests of r²SCAN on magnetic insulators, mostly with a U, the highest optical frequency at Γ, without any longitudinal shift, was typically 1% from the measured one and at worst 35% (17 crystals), and the entropy, which lacks the spins' part, up to 22% too low (4)."}, "notes": ["The force constants are from frozen waves at 4 distinct wavevectors, on a superlattice that is at least 10 Å across.", "The LO–TO splitting is from Born charges and ε∞ found by perturbation theory with PBEsol+U, on the crystal as relaxed in PBEsol+U, with a U of 3.5 eV on Fe, so the longitudinal modes and the highest frequency are less sure than the rest.", "The optical frequencies at Γ are without the shift of the longitudinal modes.", "The sums over the modes are given whether or not the crystal survives to each temperature, and leave out anharmonicity, thermal expansion and the spins' part.", "An instability between the calculated wavevectors could be missed, as could a weak one to a uniform strain.", "The Debye temperature is that of a Debye spectrum with the same mean frequency, and can lie far from the usual one, which rests on the sound waves.", "The dispersion's lines are in the reciprocal axes of the conventional cell, and run from Γ up to the wave that doubles the primitive cell. A point with * is interpolated, which is least sure for the lowest branches, and can make a real mode imaginary. At ζ = 0 the longitudinal modes have their shift for that direction.", "The values leave out spin–orbit coupling.", "The remaining notes are on the crystal's structure and ground state.", "r²SCAN can choose the wrong magnetic order, or give one to a crystal that really has none."], "caution": "The crystal's structure or ground state is in some doubt; see the notes after the results.", "structure": {"cell": {"a": 9.277, "c": 5.251}, "sites": [["Fe", "2b", "1/3", "2/3", 0], ["I", "6c", 0.0216, 0.3363, 0.3621], ["O", "6c", 0.0503, 0.2229, 0.1112], ["O", "6c", 0.1273, 0.5466, 0.2169], ["O", "6c", 0.1885, 0.7115, 0.7705]], "relaxed_in": "r²SCAN", "starting_structure": "a calculated one from the Materials Project"}, "values": {"has_imaginary_modes": false, "highest_frequency_cm-1": 841, "optical_frequencies_at_gamma_cm-1": [60, 65, 65, 65, 73, 73, 84, 84, 102, 107, 116, 116, 122, 122, 126, 143, 157, 162, 162, 164, 164, 194, 194, 198, 198, 205, 209, 217, 217, 219, 219, 227, 228, 247, 247, 254, 258, 258, 265, 309, 324, 324, 340, 345, 345, 374, 375, 375, 379, 379, 387, 438, 445, 445, 446, 446, 462, 661, 661, 662, 662, 680, 706, 710, 710, 742, 742, 780, 796, 810, 810, 820, 826, 826, 828], "highest_longitudinal_frequency_at_gamma_cm-1": 841, "frequencies_at_zone_boundary_cm-1": {"M": [33, 33, 44, 52, 68, 68, 69, 77, 80, 87, 91, 95, 100, 104, 111, 116, 120, 131, 135, 144, 155, 165, 169, 170, 185, 193, 196, 199, 201, 204, 217, 218, 224, 224, 235, 237, 249, 252, 258, 264, 274, 282, 314, 321, 334, 334, 343, 347, 374, 378, 381, 384, 384, 388, 439, 442, 448, 454, 457, 458, 660, 661, 666, 671, 706, 709, 715, 718, 739, 773, 785, 792, 812, 820, 821, 828, 830, 832], "L": [45, 45, 55, 55, 66, 66, 68, 68, 78, 78, 89, 89, 106, 106, 120, 120, 131, 131, 137, 137, 166, 166, 169, 169, 186, 186, 198, 198, 204, 204, 216, 216, 229, 229, 237, 237, 242, 242, 259, 259, 270, 270, 314, 314, 329, 329, 347, 347, 381, 381, 385, 385, 387, 387, 436, 436, 441, 441, 462, 462, 661, 661, 670, 670, 705, 705, 717, 717, 725, 725, 780, 780, 807, 807, 829, 829, 833, 833], "A": [49, 49, 62, 62, 72, 72, 73, 73, 81, 81, 84, 84, 110, 110, 120, 120, 123, 123, 148, 148, 159, 159, 161, 161, 184, 184, 200, 200, 206, 206, 210, 210, 228, 228, 229, 229, 249, 249, 270, 270, 276, 276, 315, 315, 334, 334, 346, 346, 382, 382, 382, 382, 385, 385, 430, 430, 444, 444, 472, 472, 658, 658, 665, 665, 710, 710, 715, 715, 731, 731, 780, 780, 807, 807, 829, 829, 831, 831]}, "dispersion_cm-1": {"(ζ, 0, 0)": {"ζ = 0": [0, 0, 0, 60, 65, 65, 65, 73, 73, 84, 84, 102, 107, 116, 117, 122, 122, 126, 143, 157, 162, 162, 164, 166, 194, 194, 198, 199, 205, 209, 217, 219, 219, 227, 227, 228, 247, 247, 254, 258, 265, 292, 309, 324, 334, 340, 345, 345, 374, 375, 379, 379, 387, 389, 438, 445, 446, 446, 456, 462, 661, 662, 662, 680, 706, 710, 710, 710, 742, 772, 780, 796, 810, 820, 826, 826, 828, 833], "ζ = 1/4*": [21, 24, 39, 51, 58, 64, 70, 74, 81, 87, 89, 98, 106, 109, 113, 119, 122, 127, 136, 152, 158, 164, 168, 171, 188, 192, 197, 199, 204, 208, 215, 219, 221, 223, 230, 237, 249, 252, 257, 260, 263, 288, 311, 323, 334, 337, 344, 346, 374, 376, 380, 381, 386, 388, 438, 443, 446, 450, 457, 460, 660, 661, 664, 675, 705, 709, 712, 716, 740, 772, 782, 794, 811, 821, 823, 828, 831, 832], "ζ = 1/2": [33, 33, 44, 52, 68, 68, 69, 77, 80, 87, 91, 95, 100, 104, 111, 116, 120, 131, 135, 144, 155, 165, 169, 170, 185, 193, 196, 199, 201, 204, 217, 218, 224, 224, 235, 237, 249, 252, 258, 264, 274, 282, 314, 321, 334, 334, 343, 347, 374, 378, 381, 384, 384, 388, 439, 442, 448, 454, 457, 458, 660, 661, 666, 671, 706, 709, 715, 718, 739, 773, 785, 792, 812, 820, 821, 828, 830, 832]}, "(ζ, ζ, 0)": {"ζ = 0": [0, 0, 0, 60, 65, 65, 65, 73, 73, 84, 84, 102, 107, 116, 117, 122, 122, 126, 143, 157, 162, 162, 164, 166, 194, 194, 198, 199, 205, 209, 217, 219, 219, 227, 227, 228, 247, 247, 254, 258, 265, 292, 309, 324, 334, 340, 345, 345, 374, 375, 379, 379, 387, 389, 438, 445, 446, 446, 456, 462, 661, 662, 662, 680, 706, 710, 710, 710, 742, 772, 780, 796, 810, 820, 826, 826, 828, 833], "ζ = 1/3*": [32, 47, 47, 55, 55, 56, 76, 76, 79, 90, 90, 96, 104, 110, 110, 120, 120, 122, 138, 138, 161, 161, 162, 176, 187, 187, 195, 198, 207, 207, 208, 218, 218, 227, 239, 239, 251, 251, 254, 274, 274, 277, 314, 326, 326, 340, 340, 348, 378, 379, 379, 381, 386, 386, 441, 444, 444, 455, 455, 459, 661, 663, 668, 668, 709, 710, 710, 728, 728, 775, 788, 788, 816, 816, 821, 829, 829, 832], "ζ = 1/2": [33, 33, 44, 52, 68, 68, 69, 77, 80, 87, 91, 95, 100, 104, 111, 116, 120, 131, 135, 144, 155, 165, 169, 170, 185, 193, 196, 199, 201, 204, 217, 218, 224, 224, 235, 237, 249, 252, 258, 264, 274, 282, 314, 321, 334, 334, 343, 347, 374, 378, 381, 384, 384, 388, 439, 442, 448, 454, 457, 458, 660, 661, 666, 671, 706, 709, 715, 718, 739, 773, 785, 792, 812, 820, 821, 828, 830, 832]}, "(0, 0, ζ)": {"ζ = 0": [0, 0, 0, 61, 65, 65, 65, 73, 73, 84, 84, 102, 107, 116, 116, 122, 122, 131, 143, 157, 162, 162, 164, 164, 194, 194, 198, 198, 205, 210, 217, 217, 219, 219, 227, 236, 247, 247, 254, 258, 258, 265, 324, 324, 340, 345, 345, 349, 374, 375, 375, 379, 379, 388, 445, 445, 446, 446, 462, 482, 661, 661, 662, 662, 699, 706, 710, 710, 742, 742, 791, 796, 810, 810, 826, 826, 828, 841], "ζ = 1/4*": [32, 33, 47, 58, 66, 67, 69, 71, 71, 91, 92, 98, 100, 107, 115, 117, 129, 136, 136, 156, 158, 161, 165, 165, 186, 191, 199, 203, 206, 207, 208, 215, 224, 224, 224, 234, 240, 254, 262, 262, 268, 272, 315, 327, 332, 342, 344, 348, 376, 378, 380, 380, 383, 387, 434, 440, 442, 449, 466, 479, 657, 659, 664, 665, 706, 707, 711, 718, 724, 745, 785, 789, 800, 817, 824, 828, 830, 837], "ζ = 1/2": [49, 49, 62, 62, 72, 72, 73, 73, 81, 81, 84, 84, 110, 110, 120, 120, 123, 123, 148, 148, 159, 159, 161, 161, 184, 184, 200, 200, 206, 206, 210, 210, 228, 228, 229, 229, 249, 249, 270, 270, 276, 276, 315, 315, 334, 334, 346, 346, 382, 382, 382, 382, 385, 385, 430, 430, 444, 444, 472, 472, 658, 658, 665, 665, 710, 710, 715, 715, 731, 731, 780, 780, 807, 807, 829, 829, 831, 831]}}, "density_of_states": {"bin_width_cm-1": 50, "percent_of_modes": [3, 12, 10, 10, 12, 6, 8, 8, 4, 3, 0, 0, 0, 5, 7, 3, 8]}, "mean_frequency_cm-1": 346, "mean_frequency_by_element_cm-1": {"Fe": 237, "I": 188, "O": 411}, "debye_temperature_of_the_mean_frequency_K": 664, "widest_gap_cm-1": 175, "branch_groups": [{"branches": 42, "range_cm-1": [0, 292], "kinetic_energy_percent": {"O": 53, "I": 36, "Fe": 12}}, {"branches": 6, "range_cm-1": [309, 349], "kinetic_energy_percent": {"O": 86}}, {"branches": 6, "range_cm-1": [374, 389], "kinetic_energy_percent": {"O": 90}}, {"branches": 6, "range_cm-1": [430, 482], "kinetic_energy_percent": {"O": 84}}, {"branches": 4, "range_cm-1": [657, 680], "kinetic_energy_percent": {"O": 90}}, {"branches": 14, "range_cm-1": [699, 841], "kinetic_energy_percent": {"O": 90}}], "zero_point_energy_meV_per_atom": 64.4, "vibrational_free_energy_meV_per_atom": {"50 K": 64, "100 K": 61, "200 K": 49, "298 K": 29, "600 K": -69, "1000 K": -255}, "vibrational_entropy_J_per_K_mol_atoms": {"50 K": 2.6, "100 K": 7.4, "200 K": 16.2, "298 K": 23.3, "600 K": 38.2, "1000 K": 50.3}, "isochoric_heat_capacity_J_per_K_mol_atoms": {"50 K": 4.5, "100 K": 9.6, "200 K": 15.8, "298 K": 19.2, "600 K": 23.0, "1000 K": 24.2}, "isochoric_specific_heat_at_298_K_J_per_g_K": 0.43, "mean_on_site_force_constant_N_per_m": {"Fe": 225, "I": 578, "O": 216}, "rms_displacement_along_one_axis_at_298_K_Å": {"Fe": 0.098, "I": 0.102, "O": 0.126}, "rms_displacement_along_one_axis_at_0_K_Å": {"Fe": 0.043, "I": 0.038, "O": 0.065}, "rms_displacement_by_axis_at_298_K_Å": {"Fe": {"c": 0.108, "perpendicular to c": 0.092}, "I": {"c": 0.105, "perpendicular to c": 0.1}, "O": {"c": 0.134, "perpendicular to c": 0.121}}}, "measured": ["Measured: highest zone-centre phonon 831 cm⁻¹ (Raman spectroscopy at ambient conditions)."], "ground_state": {"method": "r²SCAN", "program": "dft", "energy_above_hull_meV_per_atom": 0, "magnetic_order": "antiferromagnetic"}, "notes_on_the_results": {"notes": ["The zone's boundary is listed only where a wave doubles the cell. The softest mode there has 65% of its kinetic energy on I, 24% on O and 10% on Fe, and moves the atoms mostly perpendicular to c.", "The forces are those of its calculated antiferromagnetic order at 0 K.", "The remaining notes are on the crystal's structure and ground state.", "Without a U, the gap in r²SCAN of a compound with moments on an open d shell can be several times too narrow."]}, "run_times": {"this_property": ["r²SCAN single point, 119 runs (spin-polarised): from 22 s (26 atoms, 72 k-points) to 1.7 min (52 atoms, 36 k-points) on 16 vCPUs, summing to 2.4 h.", "PBEsol+U single point (26 atoms, 45 k-points, spin-polarised): 36 s on 4 vCPUs (AMD EPYC).", "PBEsol+U single point (26 atoms, 112 k-points, spin-polarised): 17 s on 16 vCPUs (Intel Xeon).", "PBEsol+U relaxation (26 atoms, 45 k-points, spin-polarised, 9 steps): 42 s on 16 vCPUs (AMD EPYC).", "PBEsol+U single point with band energies, 3 runs (26 atoms, 112 k-points, spin-polarised): from 34 s (bands at 61 k-points) to 60 s (bands at 84 k-points) on 16 vCPUs (AMD EPYC), summing to 2.2 min.", "PBEsol+U DFPT permittivity and Born charges with their ground state (26 atoms, 54 k-points, further k-points of its own for the field's response, spin-polarised): 2.2 min on 16 vCPUs (AMD EPYC).", "phonopy, phonon spectrum and thermal properties from given force constants (26 atoms): 6 s on 4 vCPUs (AMD EPYC).", "phonopy, phonon density of states from given force constants (26 atoms): 4 s on 4 vCPUs (AMD EPYC).", "phonopy, phonon dispersion from given force constants (26 atoms): 1 s on 4 vCPUs (AMD EPYC).", "Together these used 39 vCPU-hours."]}}